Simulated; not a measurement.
{"material": "amorphous SiO₂/largely crystalline HfO₂ with an oxide layer of 75% Ge and 25% In", "family": "dipole layers between amorphous silica and largely crystalline hafnia", "design": {"dopant": "In", "codopant": "Ge", "share": 75}, "added_cations_1e14_per_cm2": {"Ge": 5.44, "In": 1.81}, "method": "Learned potentials made this structure. NEP89 quenched the two films, and PET-MAD relaxed them, and then, with every mass set to 25 u, melted the middle of the stack at 5000 K, held it at 3200 K for 4.5 ps, cooled it to 1400 K in 9 ps and then to 100 K, and relaxed it. r²SCAN at 500 eV (PAW, Γ point, dipole correction) then relaxed it for up to 12 steps, towards 0.12 eV/Å. Atoms tagged 0 stayed where the potentials put them, and those tagged 2 moved as one body. The undoped stacks' and crystalline oxides' values were calculated beforehand in the DFT code, with the same PAW files. A threshold shift is the vacuum step of a blank, which is the same stack with a layer of HfO₂, less this stack's.", "check_against_measurements": "This method missed its check: for six elements, differences between mean shifts were 0.32 V off, where 0.25 was allowed and predicting no change gives 0.44. That supports a large change's direction, and not its size. The other quantities are unchecked. No measured shift was compared for Ge. No measured shift was compared for In.", "limits": "There is no silicon channel, gate metal or fixed charge, and the layer was put at the interface by hand. The potentials have no explicit long-range electrostatics. PET-MAD's energies favour large dipoles more than r²SCAN's do, so it probably exaggerates differences between layers. The slab's free faces can set its gap. The melt's height is fixed by an assumed volume for each oxide, which the added thickness mostly repeats.", "note": "This is one small glass. Its step scatters from glass to glass by 0.6 to 1.2 V, depending on the layer, so only the mean of many is a prediction. A state's shares are as the DFT code divides it among the atoms, and another division would give other shares.", "zero_of_the_shifts": "The blank only adds HfO₂ to HfO₂, which should shift nothing, yet its vacuum step lies 0.26 ± 0.05 V from that of the stack with no layer, for an unknown cause. So the zero of these shifts is unsure by about that much, and those from the blank were mostly more negative than the measured ones. This layer's mean shift is negative from the blank and positive from the stack with no layer, so the calculation doesn't show which way it moves a threshold.", "threshold_shift_of_all_cells_V": {"mean": -0.107, "standard_error": 0.071, "cells": 124, "mean_from_the_stack_with_no_layer": 0.168}, "r2SCAN": {"vacuum_step_hafnia_less_silica_eV": -1.721, "slab_gap_eV": 3.378, "highest_filled_state_shares": {"O": 0.95, "Si": 0.0, "Hf": 0.05, "In": 0.01, "Ge": 0.0}, "lowest_empty_state_shares": {"O": 0.54, "Si": 0.02, "Hf": 0.07, "In": 0.31, "Ge": 0.06}, "threshold_shift_V": 0.041, "largest_force_left_eV_per_angstrom": 0.082, "dopants": {"Ge": {"effective_coordination_number": 4.04, "oxygen_bond_angstrom": 1.762, "share_of_its_oxygens_on_Si": 0.43, "share_of_its_oxygens_on_Hf": 0.57}, "In": {"effective_coordination_number": 4.95, "oxygen_bond_angstrom": 2.152, "share_of_its_oxygens_on_Si": 0.09, "share_of_its_oxygens_on_Hf": 0.91}}, "Si_O_Si_bridges": 40, "oxygens_on_one_Si": 16, "O_O_bonds": 0}, "structure_from_the_learned_potentials": {"cell_angstrom": [10.5, 10.5, 29.0], "elements": "O O Si O O Si O Si Si O O O Si O O O O O O O O O O Si O O O O O Si Si O Si Si O O O O Si O O O O Si Si O Si Si Si O O Si Si O Si O O O Si O O O Si O Si O O Si O O O Si O O Hf O O O Hf O Hf O O O O O O Hf O O Hf O O O O O Hf O Hf O Hf O Hf O Hf Hf O Hf Hf Hf O Hf O O Hf O O Hf O Hf O Hf O O O O O O O O Hf Hf O Hf O O O O Hf O Hf O O O O O In O Ge O O O O Ge O O O O Ge O Ge O O O Ge Ge In", "tags": "10111001000001111011110001100110010111100010001010000010110100100001101012122121121112211211112112221122221222212121212211221221111211122221121211111111111111111111111", "positions_angstrom": [[7.01, 7.505, 11.394], [4.267, 9.809, 8.727], [1.589, 0.205, 11.33], [9.602, 3.26, 13.383], [10.484, 0.572, 11.489], [1.011, 0.326, 6.679], [6.202, 9.382, 6.806], [8.869, 0.427, 11.736], [4.406, 6.244, 7.148], [1.91, 1.123, 5.578], [3.037, 5.492, 7.539], [6.726, 3.792, 5.118], [10.164, 8.204, 6.567], [1.13, 6.364, 9.943], [8.468, 0.086, 13.293], [3.638, 0.092, 15.326], [8.811, 4.116, 10.97], [7.624, 4.59, 7.537], [1.957, 9.324, 10.443], [4.51, 2.539, 16.004], [2.265, 0.282, 12.788], [2.479, 1.082, 10.215], [8.337, 10.475, 7.797], [10.288, 6.881, 9.108], [7.386, 8.302, 8.845], [1.989, 3.997, 9.306], [8.374, 9.693, 10.822], [5.408, 3.419, 7.4], [9.9, 5.67, 8.102], [6.815, 3.478, 16.912], [6.28, 7.487, 12.812], [10.489, 1.35, 7.385], [3.357, 1.663, 6.105], [1.802, 4.998, 10.568], [8.288, 2.269, 6.465], [0.819, 4.286, 11.639], [3.206, 5.139, 11.434], [2.911, 4.841, 16.951], [7.994, 8.21, 10.336], [9.252, 4.658, 5.615], [2.946, 2.609, 7.386], [0.332, 9.541, 5.954], [5.805, 1.205, 13.655], [2.288, 4.052, 7.714], [7.985, 3.82, 6.146], [8.599, 2.178, 9.101], [7.935, 2.934, 10.343], [4.647, 9.438, 7.186], [2.745, 10.227, 9.276], [0.233, 6.815, 5.932], [1.908, 10.267, 7.904], [6.268, 4.406, 8.39], [8.918, 1.454, 7.703], [4.84, 5.424, 5.782], [1.388, 5.188, 16.612], [10.433, 8.205, 8.181], [3.163, 5.534, 14.129], [6.56, 3.675, 9.814], [7.622, 9.087, 7.46], [9.236, 7.205, 10.26], [4.16, 0.255, 6.332], [5.475, 5.844, 8.357], [9.82, 4.365, 12.216], [4.175, 7.852, 6.938], [10.364, 5.351, 6.57], [8.543, 8.26, 6.407], [1.026, 4.237, 6.713], [4.061, 5.184, 12.826], [6.962, 3.086, 15.305], [4.233, 2.712, 5.188], [7.91, 1.718, 11.424], [5.255, 3.833, 5.804], [8.928, 5.257, 15.358], [6.591, 0.819, 23.821], [3.929, 0.662, 17.194], [6.594, 4.319, 23.831], [1.34, 0.817, 23.822], [8.149, 9.964, 18.79], [2.635, 9.56, 23.453], [8.334, 5.829, 18.941], [6.416, 6.26, 19.604], [9.361, 2.567, 22.062], [2.71, 0.525, 19.988], [6.02, 4.838, 17.217], [8.745, 7.906, 16.808], [9.033, 7.819, 23.874], [6.639, 6.066, 21.87], [4.25, 4.082, 18.131], [5.745, 4.129, 20.061], [6.636, 9.569, 21.864], [1.761, 5.888, 19.834], [3.243, 2.255, 18.219], [0.126, 7.776, 20.116], [4.396, 6.02, 18.863], [6.64, 2.575, 21.868], [4.321, 7.458, 16.162], [9.426, 3.207, 15.342], [1.388, 6.063, 21.87], [2.638, 2.563, 23.455], [6.592, 7.82, 23.823], [6.465, 9.54, 19.711], [0.357, 2.643, 18.405], [7.887, 9.566, 23.448], [4.108, 9.562, 22.062], [10.474, 0.817, 22.348], [7.888, 2.565, 23.452], [7.293, 9.718, 15.504], [7.888, 6.066, 23.455], [2.637, 6.061, 23.457], [10.473, 7.816, 22.349], [3.781, 7.813, 23.88], [9.632, 9.579, 15.851], [3.786, 4.311, 23.882], [8.417, 3.537, 17.183], [5.222, 7.813, 22.352], [5.173, 7.971, 20.218], [4.11, 6.063, 22.069], [9.534, 4.226, 18.772], [1.34, 7.813, 23.825], [10.477, 4.316, 22.352], [0.208, 4.493, 20.341], [1.475, 9.541, 19.513], [9.032, 0.813, 23.873], [9.359, 9.567, 22.056], [1.469, 6.648, 15.87], [3.78, 0.808, 23.875], [1.39, 2.573, 21.868], [2.75, 8.288, 13.901], [2.788, 4.178, 19.781], [5.848, 0.967, 20.232], [4.144, 8.016, 18.206], [5.227, 4.315, 22.356], [2.742, 9.58, 17.783], [1.821, 2.269, 19.775], [6.283, 7.635, 18.04], [4.113, 2.566, 22.068], [1.386, 9.564, 21.866], [9.036, 4.314, 23.875], [5.222, 0.813, 22.35], [7.673, 7.889, 20.186], [9.082, 8.013, 18.79], [1.343, 4.316, 23.83], [0.19, 0.716, 20.168], [9.36, 6.066, 22.066], [5.081, 6.444, 12.685], [5.874, 9.011, 13.21], [9.479, 1.034, 18.385], [9.338, 1.187, 16.2], [9.062, 6.553, 14.244], [0.886, 10.099, 15.176], [9.539, 5.881, 12.718], [6.124, 2.457, 18.047], [0.656, 3.947, 15.905], [5.366, 2.673, 14.5], [2.546, 7.721, 19.482], [7.198, 6.96, 14.113], [9.679, 8.145, 14.378], [10.491, 9.514, 17.941], [6.824, 10.323, 13.927], [4.876, 3.803, 13.231], [6.622, 2.537, 19.91], [0.619, 5.544, 18.058], [8.345, 2.649, 19.598], [5.212, 9.894, 18.085], [2.99, 7.011, 15.045], [2.371, 9.952, 14.328], [6.718, 7.742, 16.068]]}, "structure_after_r2SCAN": {"cell_angstrom": [10.5, 10.5, 29.0], "elements": "O O Si O O Si O Si Si O O O Si O O O O O O O O O O Si O O O O O Si Si O Si Si O O O O Si O O O O Si Si O Si Si Si O O Si Si O Si O O O Si O O O Si O Si O O Si O O O Si O O Hf O O O Hf O Hf O O O O O O Hf O O Hf O O O O O Hf O Hf O Hf O Hf O Hf Hf O Hf Hf Hf O Hf O O Hf O O Hf O Hf O Hf O O O O O O O O Hf Hf O Hf O O O O Hf O Hf O O O O O In O Ge O O O O Ge O O O O Ge O Ge O O O Ge Ge In", "tags": "10111001000001111011110001100110010111100010001010000010110100100001101012122121121112211211112112221122221222212121212211221221111211122221121211111111111111111111111", "positions_angstrom": [[6.965, 7.477, 11.342], [4.267, 9.809, 8.727], [1.539, 0.294, 11.26], [9.445, 3.384, 13.314], [10.417, 0.597, 11.42], [1.011, 0.326, 6.679], [6.202, 9.382, 6.806], [8.817, 0.462, 11.718], [4.406, 6.244, 7.148], [1.91, 1.123, 5.578], [3.037, 5.492, 7.539], [6.726, 3.792, 5.118], [10.164, 8.204, 6.567], [1.136, 6.411, 9.908], [8.361, 0.198, 13.289], [3.401, 0.241, 15.25], [8.773, 4.183, 10.887], [7.624, 4.59, 7.537], [1.955, 9.383, 10.449], [4.232, 2.685, 15.786], [2.179, 0.494, 12.715], [2.436, 1.144, 10.137], [8.337, 10.475, 7.797], [10.288, 6.881, 9.108], [7.386, 8.302, 8.845], [1.92, 3.998, 9.292], [8.302, 9.698, 10.86], [5.408, 3.419, 7.4], [9.9, 5.67, 8.102], [6.481, 3.767, 16.725], [6.13, 7.618, 12.691], [10.489, 1.35, 7.385], [3.357, 1.663, 6.105], [1.738, 5.028, 10.526], [8.288, 2.269, 6.465], [0.742, 4.39, 11.631], [3.138, 5.225, 11.333], [2.594, 5.162, 16.827], [7.98, 8.212, 10.335], [9.252, 4.658, 5.615], [2.946, 2.609, 7.386], [0.332, 9.541, 5.954], [5.657, 1.357, 13.48], [2.288, 4.052, 7.714], [7.985, 3.82, 6.146], [8.599, 2.178, 9.101], [7.917, 2.96, 10.314], [4.647, 9.438, 7.186], [2.748, 10.254, 9.268], [0.233, 6.815, 5.932], [1.908, 10.267, 7.904], [6.268, 4.406, 8.39], [8.918, 1.454, 7.703], [4.84, 5.424, 5.782], [1.061, 5.431, 16.46], [10.433, 8.205, 8.181], [2.98, 5.711, 14.01], [6.526, 3.665, 9.804], [7.622, 9.087, 7.46], [9.244, 7.236, 10.26], [4.16, 0.255, 6.332], [5.475, 5.844, 8.357], [9.725, 4.484, 12.162], [4.175, 7.852, 6.938], [10.364, 5.351, 6.57], [8.543, 8.26, 6.407], [1.026, 4.237, 6.713], [3.916, 5.348, 12.742], [6.698, 3.286, 15.153], [4.233, 2.712, 5.188], [7.874, 1.759, 11.4], [5.255, 3.833, 5.804], [8.67, 5.45, 15.288], [6.194, 1.193, 23.67], [3.61, 1.005, 17.062], [6.198, 4.692, 23.68], [0.943, 1.191, 23.67], [7.804, 10.3, 18.646], [2.239, 9.933, 23.301], [7.953, 6.167, 18.789], [6.077, 6.633, 19.498], [8.965, 2.94, 21.911], [2.339, 0.897, 19.868], [5.669, 5.138, 16.925], [8.482, 8.135, 16.68], [8.636, 8.192, 23.722], [6.243, 6.439, 21.718], [3.941, 4.443, 18.02], [5.392, 4.49, 19.906], [6.239, 9.942, 21.713], [1.36, 6.241, 19.687], [2.906, 2.626, 18.075], [-0.233, 8.121, 19.981], [4.116, 6.371, 18.712], [6.244, 2.949, 21.716], [3.968, 7.708, 16.048], [9.154, 3.388, 15.244], [0.991, 6.437, 21.718], [2.241, 2.936, 23.304], [6.195, 8.194, 23.671], [6.118, 9.905, 19.57], [-0.005, 2.987, 18.27], [7.491, 9.939, 23.296], [3.711, 9.935, 21.911], [10.077, 1.19, 22.196], [7.492, 2.938, 23.3], [7.014, 9.87, 15.379], [7.492, 6.439, 23.303], [2.24, 6.434, 23.306], [10.076, 8.189, 22.197], [3.385, 8.186, 23.728], [9.355, 9.799, 15.679], [3.389, 4.685, 23.73], [8.073, 3.772, 17.055], [4.826, 8.187, 22.2], [4.809, 8.351, 20.065], [3.714, 6.437, 21.917], [9.167, 4.575, 18.595], [0.943, 8.186, 23.673], [10.08, 4.69, 22.201], [-0.196, 4.867, 20.186], [1.132, 9.881, 19.372], [8.636, 1.187, 23.721], [8.963, 9.941, 21.905], [1.124, 6.828, 15.61], [3.384, 1.181, 23.724], [0.994, 2.946, 21.717], [2.472, 8.474, 13.755], [2.431, 4.565, 19.651], [5.481, 1.335, 20.078], [3.804, 8.36, 18.049], [4.83, 4.689, 22.204], [2.393, 9.934, 17.677], [1.471, 2.638, 19.621], [5.967, 7.989, 17.906], [3.716, 2.939, 21.917], [0.99, 9.937, 21.714], [8.639, 4.688, 23.724], [4.825, 1.187, 22.198], [7.323, 8.25, 20.065], [8.73, 8.358, 18.657], [0.947, 4.689, 23.678], [-0.176, 1.065, 20.007], [8.964, 6.439, 21.914], [4.89, 6.633, 12.59], [5.768, 9.177, 12.962], [9.129, 1.359, 18.23], [9.05, 1.414, 16.059], [8.867, 6.718, 14.152], [0.622, 10.319, 15.015], [9.42, 5.988, 12.676], [5.747, 2.828, 17.904], [0.386, 4.133, 15.801], [5.156, 2.797, 14.332], [2.195, 8.038, 19.32], [6.99, 7.105, 14.023], [9.431, 8.326, 14.238], [10.152, 9.815, 17.803], [6.646, 10.465, 13.784], [4.717, 3.969, 13.111], [6.267, 2.899, 19.764], [0.273, 5.849, 17.878], [7.983, 3.015, 19.475], [4.871, 10.235, 17.95], [2.706, 7.192, 14.894], [2.145, 10.134, 14.235], [6.47, 7.858, 15.96]]}, "run_times": ["melt and quench of 2 cells with the learned potential PET-MAD, 64 runs (167 atoms): 2,345 to 8,513 s each on 4 vCPUs (AMD EPYC, Intel Xeon).", "r²SCAN relaxation, 126 runs (167 atoms): 116 to 744 s each on 16 vCPUs (AMD EPYC, Intel Xeon).", "HSE06 single point, 4 runs (167 atoms): 436 to 985 s each on 16 vCPUs (AMD EPYC, Intel Xeon).", "r²SCAN relaxation (167 atoms): 988 s on 16 vCPUs (Intel Xeon)."]}